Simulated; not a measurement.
{"formula": "Sc2ZrO", "space_group": "P6_3/mmc", "property": "surface energy and work function", "of": {"face": "(1 0 -1 1)", "termination": "half a plane of O, with Zr at 0.23 Å beneath it as cut"}, "method": {"name": "r²SCAN on a slab", "program": "dft", "known_error": "In our r²SCAN tests on four faces of Fe and Ni, work functions were 0.25 to 1.0 eV too low, and Fe's mean surface energy matched measurement; other magnets' are untested."}, "notes": ["The slab was started in the crystal's magnetic order, and no other was tried at the face.", "The surface stress is rough: in our test on one face of a metal, it went from 0.8 to 1.9 N/m with the mesh and the thickness.", "The cut leaves half of one plane on each side, and a face that ends in a whole plane can have very different values.", "The cut breaks 21.5 Sc–Sc (3.18 Å), 9.8 Sc–O (2.25 Å), 7.8 Sc–Zr (3.24 Å) and 7.8 Zr–Zr (3.18 Å) bonds per nm², for the two new faces together.", "The slab is bare and stoichiometric. A learned potential (PET-OMat) chose its cut and starting positions, from which r²SCAN relaxed it. A reconstruction may have been missed, and no other thickness was tried."], "caution": "The crystal's structure or ground state is in some doubt; see the notes after the results.", "structure": {"cell": {"a": 3.184, "c": 15.862}, "sites": [["Sc", "4f", "1/3", "2/3", 0.582], ["Zr", "2c", "1/3", "2/3", 0.25], ["O", "2a", 0, 0, 0]], "relaxed_in": "r²SCAN", "starting_structure": "a calculated one from the Alexandria database", "slab": {"atoms": 64, "thickness_A": 10.9, "surface_cell": {"a": 6.37, "b": 16.18, "gamma": 84.4}}}, "values": {"surface_energy_J_per_m2": 1.41, "work_function_eV": 3.46, "tensile_surface_stress_averaged_over_directions_N_per_m": 0.8, "outer_atoms_move_out_from_slab_middle_A": {"O": -0.35}}, "ground_state": {"method": "r²SCAN", "program": "dft", "energy_above_hull_meV_per_atom": 33, "magnetic_order": "antiferromagnetic"}, "notes_on_the_results": {"notes": ["Another cut of this face gives 1.44 J/m², as the mean of its two sides.", "The remaining notes are on the crystal's structure and ground state.", "Only some starts reach its moments, and DFT often gives such a metal moments that the real one lacks, so this one's may not be real."]}, "run_times": {"this_property": ["The learned potential PET-OMat, first guess at the structure, which DFT may not use (8 atoms): 7 s on 4 vCPUs (AMD EPYC).", "The learned potential PET-OMat, screening and relaxations of candidate slabs, 4 runs (at most 96 atoms): from 27 s (1 face) to 2.8 min (14 faces) on 16 vCPUs, summing to 5.6 min.", "r²SCAN relaxation in a fixed cell, 4 runs (spin-polarised, cell with vacuum): from 2.0 min (16 atoms, 84 k-points, 6 steps) to 12 min (64 atoms, 18 k-points, 7 steps) on 16 vCPUs, summing to 27 min.", "r²SCAN single point, 8 runs (spin-polarised): from 96 s (16 atoms, 170 k-points, cell with vacuum) to 12 min (64 atoms, 36 k-points, cell with vacuum) on 16 vCPUs, summing to 35 min.", "Together these used 18 vCPU-hours.", "These runs were for 4 cuts of its faces together."]}}